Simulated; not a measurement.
{"material": "amorphous SiO₂/largely crystalline HfO₂ with an oxide layer of 75% Po and 25% Ga", "family": "dipole layers between amorphous silica and largely crystalline hafnia", "design": {"dopant": "Po", "codopant": "Ga", "share": 25}, "added_cations_1e14_per_cm2": {"Ga": 1.81, "Po": 5.44}, "method": "Learned potentials made this structure. NEP89 quenched the two films, and PET-MAD relaxed them, and then, with every mass set to 25 u, melted the middle of the stack at 5000 K, held it at 3200 K for 4.5 ps, cooled it to 1400 K in 9 ps and then to 100 K, and relaxed it. r²SCAN at 500 eV (PAW, Γ point, dipole correction) then relaxed it for up to 12 steps, towards 0.12 eV/Å. Atoms tagged 0 stayed where the potentials put them, and those tagged 2 moved as one body. The undoped stacks' and crystalline oxides' values were calculated beforehand in the DFT code, with the same PAW files. A threshold shift is the vacuum step of a blank, which is the same stack with a layer of HfO₂, less this stack's.", "check_against_measurements": "This method missed its check: for six elements, differences between mean shifts were 0.32 V off, where 0.25 was allowed and predicting no change gives 0.44. That supports a large change's direction, and not its size. The other quantities are unchecked. No measured shift was compared for Ga. No measured shift was compared for Po.", "limits": "There is no silicon channel, gate metal or fixed charge, and the layer was put at the interface by hand. The potentials have no explicit long-range electrostatics. PET-MAD's energies favour large dipoles more than r²SCAN's do, so it probably exaggerates differences between layers. The slab's free faces can set its gap. The melt's height is fixed by an assumed volume for each oxide, which the added thickness mostly repeats.", "note": "This is one small glass. Its step scatters from glass to glass by 0.6 to 1.2 V, depending on the layer, so only the mean of many is a prediction. A state's shares are as the DFT code divides it among the atoms, and another division would give other shares.", "zero_of_the_shifts": "The blank only adds HfO₂ to HfO₂, which should shift nothing, yet its vacuum step lies 0.26 ± 0.05 V from that of the stack with no layer, for an unknown cause. So the zero of these shifts is unsure by about that much, and those from the blank were mostly more negative than the measured ones.", "threshold_shift_of_all_cells_V": {"mean": -0.705, "standard_error": 0.066, "cells": 123, "mean_from_the_stack_with_no_layer": -0.446}, "r2SCAN": {"vacuum_step_hafnia_less_silica_eV": -0.494, "slab_gap_eV": 3.164, "highest_filled_state_shares": {"O": 0.94, "Si": 0.0, "Hf": 0.05, "Po": 0.0, "Ga": 0.0}, "lowest_empty_state_shares": {"O": 0.46, "Si": 0.03, "Hf": 0.0, "Po": 0.5, "Ga": 0.0}, "threshold_shift_V": -1.099, "largest_force_left_eV_per_angstrom": 0.071, "dopants": {"Ga": {"effective_coordination_number": 4.24, "oxygen_bond_angstrom": 1.871, "share_of_its_oxygens_on_Si": 0.12, "share_of_its_oxygens_on_Hf": 0.88}, "Po": {"effective_coordination_number": 3.71, "oxygen_bond_angstrom": 2.073, "share_of_its_oxygens_on_Si": 0.36, "share_of_its_oxygens_on_Hf": 0.64}}, "Si_O_Si_bridges": 40, "oxygens_on_one_Si": 16, "O_O_bonds": 0}, "structure_from_the_learned_potentials": {"cell_angstrom": [10.5, 10.5, 29.0], "elements": "O O O Si O O Si O O Si Si Si O O Si Si O Si O Si O Si Si Si O O Si O Si O O O Si Si O O Si O O Si O O Si O O O O O O O O O O Si O Si Si O O Si O O O O O O O O Si O O O O O O O Hf Hf Hf Hf Hf Hf O Hf O Hf O O O O Hf O Hf O O O Hf O O Hf O O O O O O Hf Hf O O O O Hf Hf O O O O O O O O O O Hf O O O O O Hf Hf Hf Hf O Hf O Hf O O O O O Hf Po O O Po O O Po O O O Po Ga O O Ga O O Po Po O O O O", "tags": "10010000100000111011110111110010001010000100001011110011000110000111010121122221211111121222112222112211111121212121211121222121221122221212122111111111111111111111111", "positions_angstrom": [[2.715, 8.834, 18.296], [1.394, 6.51, 7.268], [8.62, 4.161, 5.01], [9.932, 7.571, 10.937], [8.257, 10.079, 8.55], [5.277, 7.773, 5.482], [3.845, 8.242, 6.05], [9.301, 0.424, 6.449], [5.007, 8.23, 10.075], [4.896, 7.31, 8.761], [1.675, 0.043, 8.636], [8.517, 4.153, 8.138], [9.757, 8.275, 7.182], [2.667, 0.768, 7.599], [8.122, 10.104, 10.134], [7.38, 2.268, 10.787], [4.298, 10.319, 11.574], [6.628, 7.547, 6.336], [4.206, 5.952, 9.433], [3.43, 0.956, 10.84], [4.086, 1.948, 9.749], [5.64, 5.317, 12.76], [4.367, 3.67, 6.053], [5.53, 9.299, 11.176], [8.873, 8.816, 10.759], [9.278, 6.167, 11.463], [8.147, 5.119, 10.992], [0.413, 8.105, 12.1], [2.022, 5.938, 5.885], [6.277, 7.185, 7.903], [6.534, 10.186, 10.302], [3.202, 4.806, 5.919], [3.911, 0.792, 6.588], [8.727, 9.536, 7.1], [6.578, 2.578, 9.365], [3.847, 7.892, 7.654], [1.022, 10.326, 15.969], [3.892, 2.138, 5.63], [4.679, 3.568, 7.642], [0.535, 7.675, 7.988], [0.061, 2.708, 6.179], [6.759, 5.61, 11.607], [7.195, 4.681, 5.681], [7.486, 8.92, 6.268], [1.434, 8.998, 8.232], [0.747, 5.16, 5.168], [6.098, 4.073, 13.727], [3.81, 9.864, 5.807], [0.073, 7.216, 9.481], [8.53, 1.081, 10.72], [2.798, 6.893, 11.507], [0.701, 8.954, 15.112], [7.202, 4.192, 7.219], [10.064, 4.243, 5.83], [8.485, 7.155, 14.518], [3.39, 5.562, 10.813], [5.148, 2.332, 8.571], [7.341, 6.294, 5.619], [0.371, 0.977, 8.435], [4.446, 3.41, 16.76], [2.167, 0.182, 10.152], [2.702, 7.331, 5.296], [9.688, 4.899, 7.281], [8.979, 2.593, 8.255], [5.714, 4.137, 5.203], [2.152, 4.522, 10.498], [2.74, 1.921, 11.969], [8.222, 5.098, 9.385], [9.943, 1.676, 7.303], [6.307, 8.776, 12.449], [5.21, 1.019, 7.584], [6.756, 7.22, 19.537], [9.97, 0.895, 23.99], [8.335, 3.52, 11.316], [10.014, 4.542, 20.254], [1.221, 3.288, 21.974], [2.974, 4.705, 22.455], [1.221, 2.042, 23.562], [8.227, 7.287, 23.565], [6.692, 8.076, 14.289], [6.473, 4.706, 22.454], [8.175, 3.479, 19.813], [6.401, 4.466, 20.353], [1.191, 3.312, 19.676], [0.27, 6.572, 16.662], [6.725, 0.333, 16.123], [6.824, 2.23, 19.108], [8.232, 8.536, 21.982], [10.167, 7.296, 19.642], [1.223, 5.816, 22.174], [9.974, 9.951, 22.468], [1.224, 8.537, 21.982], [1.582, 5.164, 15.868], [1.215, 5.853, 13.95], [9.977, 8.584, 23.944], [2.972, 8.585, 23.938], [8.222, 2.04, 23.56], [2.971, 3.338, 23.93], [6.631, 9.732, 20.401], [1.218, 8.604, 19.904], [9.972, 3.336, 23.935], [4.722, 0.567, 22.171], [8.195, 4.83, 18.251], [8.498, 7.398, 17.674], [2.894, 6.868, 15.546], [9.676, 2.24, 19.153], [4.81, 3.277, 19.703], [9.456, 8.055, 15.912], [4.724, 5.82, 22.167], [5.426, 6.598, 13.662], [6.47, 3.337, 23.926], [0.017, 10.065, 17.267], [2.97, 9.954, 22.464], [6.573, 6.166, 17.881], [2.977, 6.143, 23.983], [3.008, 4.079, 20.255], [8.224, 0.563, 22.175], [4.588, 1.289, 19.808], [1.637, 1.48, 19.136], [0.021, 3.846, 15.736], [2.972, 0.897, 23.986], [6.078, 7.214, 16.191], [1.22, 0.565, 22.177], [4.72, 3.293, 21.971], [6.472, 9.954, 22.463], [2.901, 9.864, 20.38], [6.474, 6.143, 23.982], [5.375, 2.335, 15.929], [8.228, 3.288, 21.973], [8.225, 5.816, 22.171], [9.972, 5.805, 18.368], [3.193, 0.561, 18.441], [4.721, 2.043, 23.556], [4.725, 7.289, 23.561], [9.973, 6.141, 23.987], [9.974, 4.703, 22.459], [0.456, 3.326, 13.05], [1.224, 7.288, 23.566], [10.002, 9.72, 20.302], [6.475, 8.585, 23.935], [1.112, 4.583, 18.084], [4.723, 8.542, 21.979], [6.47, 0.896, 23.984], [8.27, 8.61, 19.656], [4.283, 8.09, 19.805], [7.933, 10.215, 18.299], [3.324, 4.139, 15.861], [1.987, 7.564, 13.312], [0.542, 1.092, 15.039], [5.395, 4.361, 17.742], [4.111, 8.165, 16.482], [5.502, 9.604, 15.041], [3.699, 2.584, 17.938], [7.043, 1.296, 14.299], [5.361, 2.175, 13.706], [9.394, 0.857, 18.01], [6.18, 2.025, 11.803], [4.5, 6.789, 18.077], [6.237, 0.507, 19.17], [2.628, 7.104, 20.331], [5.276, 10.422, 17.651], [1.064, 2.938, 11.267], [9.553, 2.422, 14.769], [2.522, 0.142, 16.453], [8.568, 1.614, 16.469], [8.016, 9.438, 15.545], [4.338, 4.815, 11.908]]}, "structure_after_r2SCAN": {"cell_angstrom": [10.5, 10.5, 29.0], "elements": "O O O Si O O Si O O Si Si Si O O Si Si O Si O Si O Si Si Si O O Si O Si O O O Si Si O O Si O O Si O O Si O O O O O O O O O O Si O Si Si O O Si O O O O O O O O Si O O O O O O O Hf Hf Hf Hf Hf Hf O Hf O Hf O O O O Hf O Hf O O O Hf O O Hf O O O O O O Hf Hf O O O O Hf Hf O O O O O O O O O O Hf O O O O O Hf Hf Hf Hf O Hf O Hf O O O O O Hf Po O O Po O O Po O O O Po Ga O O Ga O O Po Po O O O O", "tags": "10010000100000111011110111110010001010000100001011110011000110000111010121122221211111121222112222112211111121212121211121222121221122221212122111111111111111111111111", "positions_angstrom": [[2.527, 9.038, 18.15], [1.394, 6.51, 7.268], [8.62, 4.161, 5.01], [9.876, 7.596, 10.913], [8.257, 10.079, 8.55], [5.277, 7.773, 5.482], [3.845, 8.242, 6.05], [9.301, 0.424, 6.449], [5.002, 8.254, 10.059], [4.896, 7.31, 8.761], [1.675, 0.043, 8.636], [8.517, 4.153, 8.138], [9.757, 8.275, 7.182], [2.667, 0.768, 7.599], [8.072, 10.127, 10.127], [7.325, 2.285, 10.803], [4.263, 10.343, 11.564], [6.628, 7.547, 6.336], [4.204, 5.968, 9.436], [3.407, 0.991, 10.836], [4.067, 1.964, 9.731], [5.612, 5.418, 12.729], [4.367, 3.67, 6.053], [5.501, 9.351, 11.141], [8.782, 8.81, 10.733], [9.26, 6.184, 11.457], [8.116, 5.145, 10.994], [0.372, 8.192, 12.026], [2.022, 5.938, 5.885], [6.277, 7.185, 7.903], [6.476, 10.247, 10.237], [3.202, 4.806, 5.919], [3.911, 0.792, 6.588], [8.727, 9.536, 7.1], [6.569, 2.599, 9.356], [3.847, 7.892, 7.654], [0.873, 10.496, 15.841], [3.892, 2.138, 5.63], [4.679, 3.568, 7.642], [0.535, 7.675, 7.988], [0.061, 2.708, 6.179], [6.726, 5.69, 11.562], [7.195, 4.681, 5.681], [7.486, 8.92, 6.268], [1.434, 8.998, 8.232], [0.747, 5.16, 5.168], [6.116, 4.191, 13.697], [3.81, 9.864, 5.807], [0.044, 7.222, 9.47], [8.481, 1.094, 10.739], [2.8, 6.942, 11.518], [0.596, 9.1, 15.007], [7.202, 4.192, 7.219], [10.064, 4.243, 5.83], [8.386, 7.29, 14.49], [3.367, 5.606, 10.816], [5.148, 2.332, 8.571], [7.341, 6.294, 5.619], [0.371, 0.977, 8.435], [4.288, 3.595, 16.661], [2.151, 0.201, 10.15], [2.702, 7.331, 5.296], [9.688, 4.899, 7.281], [8.979, 2.593, 8.255], [5.714, 4.137, 5.203], [2.13, 4.574, 10.491], [2.706, 1.969, 11.941], [8.225, 5.091, 9.386], [9.943, 1.676, 7.303], [6.312, 8.872, 12.408], [5.21, 1.019, 7.584], [6.534, 7.454, 19.462], [9.766, 1.126, 23.86], [8.261, 3.548, 11.341], [9.808, 4.764, 20.128], [1.016, 3.519, 21.844], [2.769, 4.936, 22.326], [1.016, 2.274, 23.432], [8.022, 7.518, 23.436], [6.596, 8.208, 14.281], [6.268, 4.938, 22.325], [7.969, 3.692, 19.696], [6.195, 4.71, 20.2], [0.983, 3.506, 19.582], [0.116, 6.757, 16.594], [6.598, 0.468, 16.086], [6.613, 2.444, 19.014], [8.028, 8.768, 21.853], [9.995, 7.497, 19.579], [1.018, 6.047, 22.045], [9.769, 10.183, 22.338], [1.02, 8.768, 21.852], [1.433, 5.33, 15.829], [1.078, 5.979, 13.881], [9.772, 8.815, 23.815], [2.768, 8.817, 23.808], [8.018, 2.272, 23.43], [2.766, 3.569, 23.801], [6.43, 9.945, 20.273], [1.051, 8.79, 19.785], [9.767, 3.568, 23.806], [4.517, 0.798, 22.042], [8.018, 5.036, 18.127], [8.344, 7.623, 17.625], [2.749, 7.058, 15.509], [9.468, 2.438, 19.088], [4.601, 3.491, 19.6], [9.354, 8.243, 15.853], [4.52, 6.051, 22.037], [5.346, 6.715, 13.596], [6.265, 3.568, 23.796], [-0.142, 10.23, 17.138], [2.766, 10.185, 22.335], [6.384, 6.354, 17.828], [2.773, 6.374, 23.854], [2.799, 4.288, 20.126], [8.02, 0.795, 22.046], [4.376, 1.498, 19.692], [1.407, 1.692, 18.948], [-0.076, 3.987, 15.653], [2.767, 1.128, 23.857], [5.929, 7.385, 16.139], [1.015, 0.796, 22.047], [4.515, 3.525, 21.842], [6.267, 10.186, 22.334], [2.692, 10.095, 20.244], [6.269, 6.375, 23.853], [5.226, 2.506, 15.866], [8.023, 3.519, 21.844], [8.02, 6.048, 22.042], [9.789, 6.011, 18.298], [2.984, 0.763, 18.327], [4.516, 2.274, 23.426], [4.521, 7.521, 23.432], [9.768, 6.373, 23.858], [9.769, 4.934, 22.33], [0.404, 3.395, 12.941], [1.019, 7.52, 23.437], [9.81, 9.954, 20.128], [6.27, 8.817, 23.806], [0.935, 4.784, 17.997], [4.519, 8.773, 21.85], [6.265, 1.128, 23.855], [8.089, 8.823, 19.545], [4.127, 8.313, 19.724], [7.739, 10.432, 18.16], [3.19, 4.319, 15.732], [1.903, 7.648, 13.26], [0.349, 1.214, 14.874], [5.208, 4.566, 17.633], [3.943, 8.373, 16.429], [5.36, 9.746, 14.991], [3.514, 2.783, 17.825], [6.936, 1.454, 14.286], [5.289, 2.347, 13.677], [9.27, 1.024, 17.962], [6.103, 2.054, 11.793], [4.333, 7.021, 18.016], [6.026, 0.729, 19.071], [2.475, 7.318, 20.221], [5.092, 10.57, 17.572], [1.063, 2.986, 11.207], [9.408, 2.589, 14.716], [2.37, 0.34, 16.312], [8.462, 1.806, 16.405], [7.883, 9.594, 15.464], [4.32, 4.848, 11.904]]}, "run_times": ["melt and quench of 2 cells with the learned potential PET-MAD, 64 runs (167 atoms): 2,151 to 11,276 s each on 4 vCPUs (AMD EPYC, Intel Xeon).", "r²SCAN relaxation, 127 runs (167 atoms): 520 to 3,984 s each on 16 vCPUs (AMD EPYC, Intel Xeon).", "HSE06 single point, 4 runs (167 atoms): 663 to 1,108 s each on 16 vCPUs (AMD EPYC, Intel Xeon)."]}